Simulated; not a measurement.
{"formula": "ScPd2Ga", "space_group": "Fm-3m", "property": "dilute substitutional solute", "of": {"solute": "Nb"}, "method": {"name": "r²SCAN supercell, relaxed in a fixed cell and corrected for its strain", "program": "dft", "known_error": "In pure non-magnetic metals, plain r²SCAN missed 22 measured heats of solution by 0.13 eV on average and up to 0.5, 32 changes of volume by 0.6 Å³ and up to 3.8, with transition metals' the worst, and 18 bindings with a vacancy by 0.07 eV and up to 0.2, and all three heats at saturation were 0.3 to 0.7 eV too high; no compound was checked."}, "notes": ["One atom of Nb took the place of one of Sc or Pd or Ga in a supercell of 64 atoms that repeats every 11.0 Å, and the atoms were relaxed in the fixed cell. Each of three unlike sites was calculated."], "caution": "The crystal's structure or ground state is in some doubt; see the notes after the results.", "values": {"replaces": "Sc", "heat_of_solution_from_its_element_eV": 0.51, "chemical_potential_of_the_replaced_atom_for_that_heat_from_its_element_eV": -1.38, "heat_of_solution_at_saturation_eV": 0.81, "change_of_volume_Å3_per_solute_atom": -1.1}, "structure": {"cell": {"a": 6.336}, "sites": [["Sc", "4a", 0, 0, 0], ["Pd", "8c", 0.25, 0.25, 0.25], ["Ga", "4b", 0.5, 0.5, 0.5]], "relaxed_in": "r²SCAN", "starting_structure": "a measured one from the Crystallography Open Database"}, "ground_state": {"method": "r²SCAN", "program": "dft", "energy_above_hull_meV_per_atom": 0, "magnetic_order": "none"}, "notes_on_the_results": {"notes": ["Its heat of solution on Sc is 0.51 eV, counted from bcc Nb (space group Im-3m). That is for the growth of the host that favours the solute most, with a chemical potential, counted from the element at 0 K, of −1.38 eV for Sc, in equilibrium with solid Sc₂Pd₅Ga from Alexandria and solid ScPd₃Ga₂ (structure by analogy). The heat would be 1.14 eV on Pd and 1.66 eV on Ga, in the growth that favours each. So those differences needn't be site preferences. The Nb prefers the site of Sc to that of Pd by 0.75 eV where the host is grown poorest in Sc, the site of Sc to that of Pd by 0.52 eV where it is poorest in Pd, and the site of Sc to that of Pd by 0.28 eV where it is poorest in Ga. At saturation the heat on Sc is 0.81 eV, with chemical potentials, counted from the elements at 0 K, of −0.30 eV for Nb and −1.38 eV for Sc, in equilibrium with solid Sc₂Pd₅Ga from Alexandria, solid ScPd₃Ga₂ (structure by analogy) and solid Nb₃Ga₂ from the Materials Project. That heat depends on how stable solid Sc₂Pd₅Ga and solid ScPd₃Ga₂ really are, for which only a predicted structure was used. The higher the heat at saturation, the less dissolves.", "With the Nb on Sc, relaxing moves the nearest atoms: 8 Pd by between 0.38 Å inwards and 0.28 Å outwards; 6 Ga by 0.02 Å outwards. The Nb ends 0.32 Å off the site, and as nearest neighbours has 8 Pd at 2.67 to 2.72 Å and 6 Ga at 3.01 to 3.38 Å. By the cell's stress and the host's bulk modulus, each atom of Nb would shrink the crystal by 1.1 Å³, or 7% of a mean atom's volume. The solute is set against the supercell relaxed without it, which lies 0.07 eV under the undistorted crystal. The Nb has next to no moment.", "On Pd the Nb would change the volume by +4.0 Å³, and has 4 Ga at 2.70 Å, 4 Sc at 2.85 Å and 6 Pd at 3.18 Å. On Ga it would change the volume by +8.9 Å³, and has 8 Pd at 2.67 Å and 6 Sc at 3.30 Å.", "No site between the atoms was calculated. Each cell was relaxed again after the Nb had been pushed 0.3 Å off its place, so that no symmetry could hold it. That lowered the cell's energy by 0.11 eV for the lone Nb on Sc, 0.09 eV for the lone Nb on Pd and 0.17 eV for the lone Nb on Ga, and the results above are for those forms. A lower form may still have been missed. Zero-point motion and the entropy of vibrations are left out.", "The remaining notes are on the crystal's structure and ground state.", "Learned potentials relaxed some other structures of this formula and put them higher, and DFT didn't calculate them, so one may still be lower."]}, "run_times": {"this_property": ["Choice of a supercell: 3 s on 16 vCPUs (AMD EPYC).", "r²SCAN single point, 3 runs (4 atoms, 3,456 k-points): 8 to 10 s each on 4 vCPUs (AMD EPYC), summing to 27 s.", "r²SCAN single point, 15 runs (64 atoms): from 22 s (3×3×3 k-mesh, spin-polarised) to 15 min (6×6×6 k-mesh) on 16 vCPUs (AMD EPYC), summing to 70 min.", "r²SCAN relaxation in a fixed cell, 12 runs (64 atoms, 3×3×3 k-mesh): from 14 s (2 steps) to 4.8 min (9 steps) on 16 vCPUs (AMD EPYC), summing to 23 min.", "Together these used 25 vCPU-hours.", "Its runs, timed or not, include those on the perfect crystal, but not any shared ones behind its elements' energies and its competing phases."]}}